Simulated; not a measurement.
{"formula": "Na2NpPuTe4", "space_group": "P2/m", "property": "a calculation that gave no result", "of": {"calculation": "relaxation and ground state"}, "method": {"name": "r²SCAN+rVV10", "program": "dft"}, "structure": {"left_out_as_possibly_compressed": true, "relaxed_in": null, "starting_structure": "a calculated one from the Alexandria database"}, "notes_on_the_results": {"notes": ["The electrons settled in another state when the bands were calculated."]}, "run_times": {"relaxation_and_ground_state": ["The learned potential PET-OMat, first guess at the structure, which DFT may not use (8 atoms): 8 s on 4 vCPUs (AMD EPYC).", "r²SCAN+rVV10 single point, 8 runs (8 atoms, spin-polarised): from 77 s (48 k-points, light settings) to 7.7 min (54 k-points, light settings) on 4 vCPUs (Intel Xeon), summing to 31 min.", "r²SCAN+rVV10 single point, 12 runs (spin-polarised): from 53 s (16 atoms, 30 k-points, light settings) to 3.8 min (8 atoms, 128 k-points) on 16 vCPUs (AMD EPYC), summing to 25 min.", "r²SCAN+rVV10 relaxation, with its SCF unconverged, 3 runs (8 atoms, spin-polarised): from 73 s (80 k-points) to 92 s (128 k-points) on 16 vCPUs (AMD EPYC), summing to 4.0 min.", "r²SCAN+rVV10 relaxation, 6 runs (8 atoms, spin-polarised): from 1.7 min (80 k-points, 4 steps) to 8.8 min (128 k-points, 4 steps) on 16 vCPUs, summing to 33 min.", "r²SCAN+rVV10 single point with band energies, 5 runs (8 atoms, 128 k-points, bands at 163 k-points, spin-polarised): 2.7 to 11 min each on 16 vCPUs, summing to 28 min.", "Together these used 26 vCPU-hours."]}}